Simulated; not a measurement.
{"material": "amorphous Al₀.₅Ta₀.₅O₁.₇₁N₀.₁₉ on monolayer MoSe₂", "family": "amorphous insulators on monolayer channels", "design": {"channel": "MoSe2", "host": "Ta", "guest": "Al", "share": 0.5, "nitrogen": 0.1}, "what": "one periodic stack of amorphous Al₀.₅Ta₀.₅O₁.₇₁N₀.₁₉ and monolayer MoSe₂, with two interfaces", "formula": "Al22Mo12Ta22H8N8O80Se24", "method": "A stack is periodic, with one perfect trigonal prismatic sheet of 12 formula units between the two faces of a film of the insulator. The film was melted and quenched alone by the learned potential PET-MAD, with every mass set to 25 u, and four hydrogens on each face, which extra anions balance (two H₂O in an oxide). Restraints kept it within 21 Å, the anions apart, and each hydrogen on an anion near its face. That potential, with D3's dispersion, laid the sheet on the film and set the stack's height. Then r²SCAN+rVV10 relaxed its atoms for up to about eight steps at Γ, and r²SCAN at one other k-point lined up the sheet and the film's middle by the potentials at their atoms. The insulator's edges are medians over 6 cells of the glass alone, which PET-MAD quenched and r²SCAN relaxed. They are from PBE0 with 1/ε∞ of exact exchange, in one snapshot of PET-MAD's zero-point and 300 K vibrations. The sheet is cut from the 2H crystal, as r²SCAN+rVV10 relaxes that. Its edges are the free sheet's in HSE06, each moved as spin–orbit coupling moves r²SCAN's. The code is our DFT code, but for the crystal, the spin–orbit shifts and the glass's ε∞, which are VASP's.", "check_against_measurements": {"summary": "This method failed its check, against 20 barriers for holes by photoemission on MoS₂ and WS₂ of one or more layers. A change of insulator was 1.31 eV off (root mean square), where 0.5 was allowed and predicting no change gives 1.28. The values were 1.0 eV off, and the worst, one each of TiO₂ and ZnO, 2.5 eV. Three changes of channel on silica were 0.95 eV off, against 0.57. Six conduction edges by internal photoemission were from 0.4 eV too low to 1.4 eV too high. These figures are from before hydrogen was tethered to the anions in the melt. The channel's gap, which the barrier for electrons subtracts, is unchecked, as are the density, the permittivity and the bonds.", "properties": {}}, "caveats": ["The barriers rest on the dipoles of the film's faces, which the potential and the assumed amount of hydrogen set, and the standard errors leave that out. The potential feels no long-range field, and nothing keeps a film unpolarised. So a stack's barriers are for the film's middle, between faces whose own can differ by 2 eV. An insulator that is grown on a sheet may meet it quite differently, and its screening of the sheet's gap isn't included.", "A stack has a gap if r²SCAN gives it over 0.3 eV at its one k-point. The others are averaged in, and the mean is unsound if they are the majority.", "By our own rule, a cell is partly crystallised if its cations' strongest Bragg peak is over half a perfect crystal's. Glassy ones have 0.15 to 0.4 of it, and some lie between.", "The hybrid's gaps of these glasses can miss those of real films by about 2 eV either way. Silica's is 9.9 eV against a measured 8.9 (Afanas'ev and Stesmans, 2000).", "The quick quench leaves defects in some films, such as molecules of water, or silicon with under four anions."], "this_stack": {"electron_barrier_ev": 0.992, "hole_barrier_ev": 2.546, "r2scan_gap_at_one_k_point_ev": 1.939}, "mean_of_all_stacks": {"electron_barrier_ev": 0.963, "hole_barrier_ev": 2.58, "percent_with_a_gap": 100.0}, "partly_crystallised": false, "strongest_bragg_peak_of_the_cations": 0.227, "closest_pair_across_without_hydrogen": {"atoms": "Se–N", "angstrom": 3.04}, "hydrogens_on_no_anion": 0, "oxygens_with_two_or_more_hydrogens": 2, "quench_ps": 14.4, "structure_from_learned_potential": {"lattice_angstrom": [[11.46, 0.0, 0.0], [-5.73, 9.924, 0.0], [0.0, 0.0, 26.1]], "sites_fractional": [["Mo", 0.161, 0.6714, 0.0721], ["Se", 0.8282, 0.3362, 0.008], ["Se", 0.8263, 0.3374, 0.1352], ["Mo", 0.3293, 0.0034, 0.0703], ["Se", 0.9953, 0.6691, 0.0073], ["Se", 0.9933, 0.6709, 0.134], ["Mo", 0.1618, 0.171, 0.0707], ["Se", 0.8272, 0.8362, 0.0072], ["Se", 0.8293, 0.8362, 0.1337], ["Mo", 0.3284, 0.5017, 0.0726], ["Se", 0.9937, 0.1702, 0.0079], ["Se", 0.9943, 0.1684, 0.1351], ["Mo", 0.4937, 0.8361, 0.0716], ["Se", 0.1589, 0.5014, 0.0117], ["Se", 0.161, 0.5034, 0.1353], ["Mo", 0.4945, 0.3365, 0.071], ["Se", 0.1626, 0.0046, 0.0068], ["Se", 0.1628, 0.0047, 0.1321], ["Mo", 0.6614, 0.6693, 0.071], ["Se", 0.3281, 0.3375, 0.0076], ["Se", 0.3278, 0.3349, 0.1352], ["Mo", 0.8277, 0.0028, 0.0711], ["Se", 0.4929, 0.6679, 0.0088], ["Se", 0.4955, 0.6701, 0.1353], ["Mo", 0.6614, 0.1705, 0.0713], ["Se", 0.3278, 0.835, 0.0075], ["Se", 0.3277, 0.8378, 0.1351], ["Mo", 0.8278, 0.5029, 0.071], ["Se", 0.496, 0.171, 0.0072], ["Se", 0.4942, 0.1699, 0.1342], ["Mo", 0.9951, 0.8366, 0.07], ["Se", 0.6615, 0.5031, 0.0075], ["Se", 0.6613, 0.5032, 0.1344], ["Mo", 0.9917, 0.3342, 0.0727], ["Se", 0.6602, 0.0024, 0.0079], ["Se", 0.6613, 0.0036, 0.1346], ["O", 0.3452, 0.9709, 0.5515], ["Al", 0.505, 0.1252, 0.6949], ["Ta", 0.3402, 0.1326, 0.3307], ["O", 0.0058, 0.1031, 0.7943], ["Ta", 0.3793, 0.6076, 0.4373], ["Al", 0.1155, 0.1637, 0.5826], ["Al", 0.0475, 0.8995, 0.6386], ["Ta", 0.38, 0.0301, 0.809], ["Al", 0.2194, 0.3345, 0.3927], ["Ta", 0.126, 0.4896, 0.8367], ["O", 0.187, 0.4675, 0.4113], ["O", 0.8192, 0.1598, 0.5731], ["O", 0.0771, 0.5625, 0.6578], ["O", 0.056, 0.4286, 0.3296], ["O", 0.0474, 0.5941, 0.8522], ["O", 0.857, 0.1178, 0.3456], ["O", 0.7472, 0.0424, 0.7824], ["O", 0.066, 0.2342, 0.5337], ["Ta", 0.1835, 0.7079, 0.617], ["O", 0.2441, 0.8196, 0.4056], ["O", 0.5483, 0.0765, 0.635], ["O", 0.2944, 0.6467, 0.4911], ["O", 0.2717, 0.8649, 0.8496], ["O", 0.7239, 0.0026, 0.6722], ["Al", 0.7486, 0.3741, 0.7721], ["O", 0.7655, 0.3319, 0.5119], ["O", 0.3191, 0.5792, 0.8137], ["N", 0.028, 0.85, 0.2334], ["O", 0.7895, 0.0922, 0.4776], ["O", 0.5174, 0.3242, 0.5555], ["O", 0.8865, 0.7646, 0.623], ["O", 0.8962, 0.4933, 0.3613], ["O", 0.652, 0.44, 0.6393], ["O", 0.5358, 0.0129, 0.8514], ["Al", 0.1978, 0.2436, 0.2739], ["Al", 0.8851, 0.1256, 0.2799], ["Al", 0.9357, 0.9169, 0.2665], ["N", 0.3813, 0.7784, 0.6176], ["O", 0.4609, 0.4708, 0.7616], ["O", 0.1633, 0.8423, 0.6432], ["O", 0.2748, 0.1442, 0.4926], ["N", 0.4471, 0.0137, 0.7486], ["Ta", 0.4125, 0.6148, 0.6333], ["O", 0.6843, 0.3176, 0.2886], ["Al", 0.1809, 0.5152, 0.2755], ["Ta", 0.8607, 0.1719, 0.6462], ["O", 0.8488, 0.7969, 0.3144], ["N", 0.0501, 0.5478, 0.2441], ["O", 0.3982, 0.4565, 0.4023], ["O", 0.0543, 0.969, 0.6975], ["Ta", 0.3039, 0.8065, 0.3404], ["O", 0.6898, 0.4558, 0.8114], ["O", 0.113, 0.0056, 0.5817], ["Al", 0.3871, 0.3143, 0.5115], ["O", 0.86, 0.2547, 0.2595], ["Ta", 0.9097, 0.429, 0.2888], ["O", 0.7953, 0.9562, 0.252], ["O", 0.8084, 0.2875, 0.8065], ["Ta", 0.7508, 0.7029, 0.5741], ["O", 0.82, 0.8662, 0.7423], ["Ta", 0.8834, 0.2653, 0.514], ["O", 0.3944, 0.9967, 0.3205], ["O", 0.3303, 0.4294, 0.4968], ["O", 0.248, 0.5359, 0.9005], ["Al", 0.2119, 0.9919, 0.5306], ["N", 0.4868, 0.4968, 0.8738], ["O", 0.1142, 0.9043, 0.4756], ["O", 0.5698, 0.6555, 0.5931], ["Al", 0.7564, 0.3957, 0.6726], ["O", 0.2095, 0.3905, 0.2522], ["O", 0.0548, 0.4371, 0.5244], ["O", 0.0279, 0.104, 0.2704], ["O", 0.3071, 0.6758, 0.2955], ["O", 0.5836, 0.9268, 0.5343], ["Al", 0.1968, 0.4072, 0.5361], ["O", 0.1158, 0.6957, 0.5512], ["Al", 0.6604, 0.403, 0.5137], ["O", 0.1984, 0.9829, 0.7853], ["Ta", 0.9161, 0.2132, 0.7865], ["O", 0.8656, 0.4883, 0.7252], ["Ta", 0.4778, 0.9489, 0.5832], ["O", 0.0287, 0.3099, 0.8518], ["Ta", 0.511, 0.4061, 0.8213], ["O", 0.1356, 0.7621, 0.3136], ["O", 0.5389, 0.3747, 0.4647], ["O", 0.0459, 0.5984, 0.4456], ["O", 0.9485, 0.7494, 0.4009], ["O", 0.6692, 0.5503, 0.3735], ["O", 0.2657, 0.5143, 0.5906], ["O", 0.4066, 0.1914, 0.667], ["O", 0.2189, 0.0395, 0.3823], ["O", 0.5559, 0.7251, 0.6931], ["O", 0.2495, 0.2641, 0.3383], ["O", 0.5453, 0.7802, 0.784], ["O", 0.4305, 0.2141, 0.8274], ["O", 0.8366, 0.3231, 0.6418], ["Al", 0.0211, 0.4625, 0.3977], ["Ta", 0.9037, 0.1191, 0.4132], ["O", 0.5596, 0.7122, 0.4667], ["Al", 0.0399, 0.545, 0.7229], ["O", 0.7513, 0.5715, 0.5329], ["Ta", 0.4614, 0.339, 0.6264], ["Al", 0.1278, 0.6015, 0.5015], ["Ta", 0.018, 0.9553, 0.7679], ["O", 0.1274, 0.7016, 0.7534], ["O", 0.9278, 0.2299, 0.7163], ["N", 0.804, 0.8543, 0.533], ["Al", 0.4185, 0.6065, 0.8763], ["O", 0.8647, 0.5854, 0.2795], ["Ta", 0.6985, 0.8845, 0.4879], ["Al", 0.1584, 0.0618, 0.4403], ["Al", 0.5279, 0.4164, 0.4004], ["Al", 0.0354, 0.7029, 0.2566], ["O", 0.304, 0.5859, 0.7002], ["O", 0.0168, 0.1639, 0.6331], ["Ta", 0.8404, 0.6479, 0.3479], ["Al", 0.0884, 0.7706, 0.432], ["O", 0.8043, 0.9275, 0.4257], ["O", 0.9283, 0.3022, 0.4333], ["O", 0.2931, 0.1575, 0.2642], ["O", 0.4035, 0.731, 0.3879], ["Ta", 0.4301, 0.6151, 0.7502], ["N", 0.9577, 0.7984, 0.81], ["Ta", 0.6834, 0.8965, 0.7346], ["O", 0.2942, 0.2786, 0.5809], ["N", 0.0869, 0.1686, 0.4224], ["O", 0.6437, 0.277, 0.7192], ["O", 0.4168, 0.4574, 0.6585], ["O", 0.504, 0.7767, 0.8928], ["O", 0.4951, 0.2796, 0.3584], ["O", 0.0688, 0.4424, 0.7675], ["Ta", 0.1011, 0.7656, 0.8149], ["H", 0.6555, 0.2243, 0.2816], ["H", 0.1153, 0.9235, 0.2181], ["H", 0.6263, 0.3192, 0.3164], ["H", 0.7043, 0.8882, 0.26], ["H", 0.5104, 0.9239, 0.867], ["H", 0.2167, 0.5148, 0.9359], ["H", 0.6135, 0.0353, 0.8295], ["H", 0.5939, 0.8101, 0.9055]]}, "structure_after_r2scan": {"lattice_angstrom": [[11.46, 0.0, 0.0], [-5.73, 9.924, 0.0], [0.0, 0.0, 26.1]], "sites_fractional": [["Mo", 0.1225, 0.6461, 0.0718], ["Se", 0.7887, 0.3115, 0.0075], ["Se", 0.7883, 0.312, 0.1354], ["Mo", 0.2901, 0.9787, 0.0702], ["Se", 0.9563, 0.6448, 0.0073], ["Se", 0.9552, 0.6463, 0.1347], ["Mo", 0.1229, 0.1469, 0.0699], ["Se", 0.7883, 0.8114, 0.0072], ["Se", 0.7907, 0.8114, 0.1348], ["Mo", 0.2899, 0.4775, 0.0718], ["Se", 0.9539, 0.1448, 0.0072], ["Se", 0.9564, 0.1448, 0.1349], ["Mo", 0.455, 0.811, 0.0718], ["Se", 0.1207, 0.4773, 0.0097], ["Se", 0.1224, 0.4776, 0.135], ["Mo", 0.4556, 0.3113, 0.0707], ["Se", 0.1231, 0.9791, 0.0064], ["Se", 0.1237, 0.9813, 0.1324], ["Mo", 0.623, 0.6448, 0.0715], ["Se", 0.2902, 0.3133, 0.0067], ["Se", 0.2891, 0.3103, 0.1348], ["Mo", 0.7891, 0.9778, 0.0714], ["Se", 0.456, 0.6445, 0.0085], ["Se", 0.4561, 0.6445, 0.1356], ["Mo", 0.6225, 0.1455, 0.0712], ["Se", 0.2894, 0.8105, 0.0073], ["Se", 0.2887, 0.8129, 0.1354], ["Mo", 0.7894, 0.4783, 0.0711], ["Se", 0.4569, 0.1455, 0.0068], ["Se", 0.4553, 0.1449, 0.1346], ["Mo", 0.956, 0.812, 0.0704], ["Se", 0.6232, 0.4788, 0.0074], ["Se", 0.6219, 0.4772, 0.1349], ["Mo", 0.9536, 0.3101, 0.0718], ["Se", 0.6217, 0.9776, 0.008], ["Se", 0.6226, 0.9785, 0.1351], ["O", 0.3533, 0.9771, 0.5529], ["Al", 0.5211, 0.1372, 0.6944], ["Ta", 0.3444, 0.1315, 0.3306], ["O", 0.0207, 0.1177, 0.7929], ["Ta", 0.3844, 0.5983, 0.4393], ["Al", 0.1296, 0.1807, 0.5815], ["Al", 0.0563, 0.9104, 0.6371], ["Ta", 0.3936, 0.0423, 0.808], ["Al", 0.2234, 0.3308, 0.3923], ["Ta", 0.138, 0.5022, 0.8373], ["O", 0.1906, 0.4607, 0.4127], ["O", 0.8259, 0.1587, 0.5733], ["O", 0.094, 0.5768, 0.6564], ["O", 0.0648, 0.4299, 0.3307], ["O", 0.0603, 0.6083, 0.8499], ["O", 0.8656, 0.1202, 0.3454], ["O", 0.7599, 0.0555, 0.7833], ["O", 0.0822, 0.2546, 0.5326], ["Ta", 0.197, 0.7239, 0.616], ["O", 0.2599, 0.8307, 0.4109], ["O", 0.563, 0.0883, 0.6345], ["O", 0.2841, 0.6159, 0.4958], ["O", 0.2855, 0.8781, 0.8483], ["O", 0.7372, 0.0144, 0.6724], ["Al", 0.7632, 0.3895, 0.7703], ["O", 0.7694, 0.3285, 0.5116], ["O", 0.3296, 0.59, 0.8142], ["N", 0.0513, 0.8575, 0.2387], ["O", 0.8021, 0.092, 0.4793], ["O", 0.5299, 0.3293, 0.5557], ["O", 0.898, 0.7705, 0.6223], ["O", 0.8989, 0.488, 0.3621], ["O", 0.6657, 0.4551, 0.638], ["O", 0.5491, 0.0262, 0.8504], ["Al", 0.2095, 0.2469, 0.2734], ["Al", 0.8954, 0.1275, 0.2794], ["Al", 0.9502, 0.9208, 0.2679], ["N", 0.3934, 0.789, 0.6174], ["O", 0.4735, 0.4816, 0.7609], ["O", 0.1757, 0.8574, 0.6426], ["O", 0.2844, 0.1484, 0.4919], ["N", 0.4625, 0.0247, 0.7479], ["Ta", 0.4209, 0.6207, 0.634], ["O", 0.6912, 0.3221, 0.2851], ["Al", 0.1915, 0.519, 0.2769], ["Ta", 0.8735, 0.1846, 0.6458], ["O", 0.862, 0.8003, 0.3159], ["N", 0.0606, 0.5509, 0.2461], ["O", 0.4043, 0.4538, 0.402], ["O", 0.062, 0.9802, 0.6958], ["Ta", 0.3076, 0.8059, 0.3443], ["O", 0.7041, 0.4716, 0.8089], ["O", 0.1202, 0.0173, 0.5805], ["Al", 0.3978, 0.317, 0.5124], ["O", 0.8712, 0.2577, 0.2597], ["Ta", 0.9177, 0.4298, 0.2895], ["O", 0.8091, 0.9574, 0.2525], ["O", 0.8198, 0.3014, 0.8055], ["Ta", 0.7584, 0.701, 0.5749], ["O", 0.8307, 0.8791, 0.7432], ["Ta", 0.8923, 0.2675, 0.5147], ["O", 0.3949, 0.9918, 0.321], ["O", 0.3445, 0.4333, 0.4973], ["O", 0.2586, 0.5468, 0.9017], ["Al", 0.2194, 0.9976, 0.5308], ["N", 0.499, 0.5101, 0.8716], ["O", 0.1203, 0.908, 0.4764], ["O", 0.5786, 0.659, 0.5943], ["Al", 0.7715, 0.4096, 0.6704], ["O", 0.2232, 0.3963, 0.2541], ["O", 0.0501, 0.4448, 0.5283], ["O", 0.0397, 0.1078, 0.2708], ["O", 0.3143, 0.6807, 0.2977], ["O", 0.5903, 0.9299, 0.5331], ["Al", 0.2106, 0.4344, 0.5314], ["O", 0.1286, 0.7103, 0.5499], ["Al", 0.6703, 0.4053, 0.5131], ["O", 0.2105, 0.9925, 0.7831], ["Ta", 0.9276, 0.2266, 0.7867], ["O", 0.8815, 0.501, 0.7231], ["Ta", 0.4907, 0.9596, 0.5829], ["O", 0.0375, 0.3217, 0.8515], ["Ta", 0.5246, 0.4179, 0.8204], ["O", 0.1323, 0.7516, 0.3222], ["O", 0.5487, 0.3768, 0.4644], ["O", 0.0568, 0.602, 0.4437], ["O", 0.9508, 0.7453, 0.4041], ["O", 0.675, 0.549, 0.372], ["O", 0.2758, 0.52, 0.5914], ["O", 0.4207, 0.2021, 0.6678], ["O", 0.2211, 0.0364, 0.382], ["O", 0.568, 0.7347, 0.6938], ["O", 0.2562, 0.2618, 0.3385], ["O", 0.5561, 0.7938, 0.7841], ["O", 0.4412, 0.2242, 0.8262], ["O", 0.8503, 0.3359, 0.6389], ["Al", 0.027, 0.4612, 0.3979], ["Ta", 0.9089, 0.1177, 0.4132], ["O", 0.5622, 0.7112, 0.4678], ["Al", 0.0562, 0.5574, 0.7217], ["O", 0.7625, 0.5738, 0.5324], ["Ta", 0.473, 0.3473, 0.6265], ["Al", 0.1268, 0.6049, 0.5021], ["Ta", 0.0292, 0.9682, 0.7665], ["O", 0.1401, 0.7156, 0.7512], ["O", 0.9368, 0.2442, 0.7163], ["N", 0.8081, 0.8518, 0.5336], ["Al", 0.4284, 0.6181, 0.8769], ["O", 0.8747, 0.5874, 0.2807], ["Ta", 0.7042, 0.8847, 0.4884], ["Al", 0.1654, 0.0629, 0.4403], ["Al", 0.5362, 0.4149, 0.3998], ["Al", 0.0475, 0.7045, 0.2602], ["O", 0.3162, 0.5954, 0.7006], ["O", 0.0316, 0.1815, 0.6325], ["Ta", 0.8491, 0.6489, 0.3488], ["Al", 0.0981, 0.7764, 0.432], ["O", 0.806, 0.9259, 0.4252], ["O", 0.9336, 0.3017, 0.4341], ["O", 0.3051, 0.162, 0.2637], ["O", 0.3992, 0.7227, 0.3919], ["Ta", 0.443, 0.6267, 0.7512], ["N", 0.9701, 0.8107, 0.8083], ["Ta", 0.6941, 0.909, 0.7348], ["O", 0.309, 0.2834, 0.5809], ["N", 0.0915, 0.1674, 0.4229], ["O", 0.6599, 0.2907, 0.7173], ["O", 0.4254, 0.4631, 0.659], ["O", 0.5145, 0.7886, 0.8925], ["O", 0.4998, 0.2754, 0.3592], ["O", 0.0839, 0.4563, 0.7675], ["Ta", 0.1156, 0.7806, 0.8127], ["H", 0.6594, 0.2295, 0.2757], ["H", 0.1394, 0.9319, 0.2243], ["H", 0.6329, 0.3224, 0.3127], ["H", 0.7168, 0.8886, 0.2576], ["H", 0.5216, 0.9371, 0.8664], ["H", 0.2224, 0.5223, 0.9364], ["H", 0.6266, 0.0463, 0.8286], ["H", 0.6075, 0.8245, 0.9017]]}, "definitions": "The barrier for holes is the channel's valence edge less the insulator's, and that for electrons is the insulator's conduction edge less the channel's. By our own rule, the glass's valence edge passes over one filled level for every 20 anions, which in oxides usually puts it 0.2 to 0.7 eV under the highest, and with nitrogen can put it further. Its conduction edge passes over up to as many empty levels that are spread over fewer than ten atoms.", "run_times": ["r²SCAN and HSE06 on the channel in our DFT code, 2 runs (3 to 12 atoms): 10 to 58 s each on 16 vCPUs (AMD EPYC).", "melt, quench and vibrations of the glass with PET-MAD, 6 runs (110 atoms): 1,590 to 1,681 s each on 4 vCPUs (AMD EPYC).", "r²SCAN relaxation of the glass in our DFT code, 6 runs (110 atoms): 153 to 321 s each on 16 vCPUs (AMD EPYC, Intel Xeon).", "levels of the glass in our DFT code, once with HSE06 and twice with dielectric-dependent PBE0, 6 runs (110 atoms): 190 to 351 s each on 16 vCPUs (AMD EPYC).", "melt and quench of the film with PET-MAD, 16 runs (140 atoms): 858 to 1,289 s each on 4 vCPUs (Intel Xeon).", "relaxation of the sheet on the film with PET-MAD and D3, 16 runs (176 atoms): 309 to 745 s each on 4 vCPUs (AMD EPYC, Intel Xeon).", "r²SCAN+rVV10 relaxation of the stack in our DFT code, 16 runs (176 atoms): 89 to 219 s each on 16 vCPUs (AMD EPYC, Intel Xeon)."]}